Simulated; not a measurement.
{"formula": "PrCu3Ru4O12", "space_group": "Im-3", "property": "relaxed structure and formation energy", "method": {"name": "r²SCAN+U (U = 3 eV on Cu)", "program": "our DFT code", "known_error": "On oxides, oxysalts and halides of mono- and divalent Cu in our tests, each left out of the fit of its elements' energies, it missed measured formation enthalpies by 0.02 eV per atom on average. Its competing phases and elements may have used any of our builds. Put on one zero, their energies agreed within 0.13 meV per atom in nine of ten, but about one magnetic run in fifty ended in another state."}, "notes": ["A learned potential took the relaxation's first steps, and DFT finished it. No distortion of lower symmetry was looked for, except any that an order of spins or orbitals brings, so the crystal may be unstable against one.", "The hull is built from a list of measured and predicted phases of these elements, in the same method. Most of those were relaxed by a learned potential and then loosely by DFT, which in a few left the potential's cell as it was.", "The energies of the metals with a U, and of O₂, F₂ and Cl₂, each have a shift that is fitted to measured formation enthalpies.", "The states at the Fermi level are averaged over about 0.1 eV.", "Our list of phases has no other structure of this formula, so none was compared.", "Pr is calculated as trivalent, with its 4f electrons held in the core, so their moment and levels are left out. Its PAW file is pslibrary's, regenerated with an added f projector that was set by agreement with VASP.", "Holding 4f in the core leaves false steps in formation energy from one lanthanide to the next. In our tests against measurement, and relative to La₂O₃, the sesquioxides in plain r²SCAN are bound too weakly by 0.4 eV for each Pr, 0.25 for Nd and 0.1 for Sm, and too strongly by up to 0.1 for Tb to Er and 0.2 for Tm. Gd's and Lu's, with 4f in the valence, are 0.15 and 0.2 too weak on that scale. The steps are smaller in alloys. The energy above the hull mostly cancels these steps. A frozen 4f shell overstates the lanthanides' contraction.", "The calculation leaves out spin–orbit coupling, which is strong on Ru, and can change or remove the moments, and with them the order and any gap.", "r²SCAN+U can choose the wrong magnetic order, or give one to a crystal that really has none."], "caution": "Some of these results are doubtful; see the notes after them.", "structure": {"cell": {"a": 7.49}, "sites": [["Pr", "2a", 0, 0, 0], ["Cu", "6b", 0, 0.5, 0.5], ["Ru", "8c", 0.25, 0.25, 0.25], ["O", "24g", 0, 0.175, 0.3043]], "relaxed_in": "r²SCAN+U (U = 3 eV on Cu)", "before_relaxation": {"source": "a calculated one from the Materials Project", "space_group": "Im-3", "cell": {"a": 7.552}, "sites": [["Pr", "2a", 0, 0, 0], ["Cu", "6b", 0, 0.5, 0.5], ["Ru", "8c", 0.25, 0.25, 0.25], ["O", "24g", 0, 0.1713, 0.305]]}}, "values": {"formation_energy_eV_per_atom": -1.435, "energy_above_hull_meV_per_atom": 18, "band_gap_eV": 0.0, "states_at_fermi_level_per_eV_per_atom": 0.28, "unenhanced_sommerfeld_coefficient_mJ_per_K2_per_mol_of_atoms": 0.66, "density_g_per_cm3": 7.33, "volume_Å3_per_atom": 10.51, "magnetic_order_without_4f_moments": "ferrimagnetic", "kind_of_order_is_decided_in_this_method": false, "net_moment_without_4f_moments_μB_per_formula_unit": 8.0, "dimensions_of_bonding": 3, "is_polar": false, "nearest_neighbours_Å": {"Cu–O": 1.97, "Ru–O": 2.0, "Pr–O": 2.63}, "neighbours": {"Pr": "12 O at 2.63 Å [PrO₁₂ icosahedron]", "Cu": "8 O (4 at 1.97 and 4 at 2.84 Å) [CuO₄ square, angles 84 to 96°; 4 more O at 3.34 Å]", "Ru": "6 O at 2.00 Å [RuO₆ octahedron]", "O": "2 Cu at 1.97 and 2.84 Å, 2 Ru at 2.00 Å and 1 Pr at 2.63 Å"}, "shortest_distances_of_other_pairs_Å": {"Pr–Ru": 3.24, "Cu–Ru": 3.24, "Pr–Cu": 3.75, "Cu–Cu": 3.75, "Ru–Ru": 3.75}, "lowest_mixture_of_other_formulas": [{"formula": "RuO2", "space_group": "P4_2/mnm", "share_of_atoms": 0.54, "formation_energy_eV_per_atom": -1.292, "structure_is_from": "the Materials Project"}, {"formula": "Pr5Ru2O12", "space_group": "C2/m", "share_of_atoms": 0.19, "formation_energy_eV_per_atom": -2.934, "structure_is_from": "the Materials Project"}, {"formula": "CuO", "space_group": "C2/c", "share_of_atoms": 0.18, "formation_energy_eV_per_atom": -0.813, "structure_is_from": "the Materials Project"}, {"formula": "Cu2O", "space_group": "Pn-3m", "share_of_atoms": 0.09, "formation_energy_eV_per_atom": -0.575, "structure_is_from": "the Materials Project"}], "energy_above_that_mixture_meV_per_atom": 18}, "notes_on_the_results": {"notes": ["Through its 12 O, Pr shares faces with 8 Ru, edges with 6 Cu, and corners with 12 Cu. Through its 8 O, Cu shares edges with 2 Pr, 4 Cu and 8 Ru, and corners with 4 Pr. Through its 6 O, Ru shares faces with 2 Pr, edges with 6 Cu, and corners with 6 Ru (Ru–O–Ru 139°).", "The formation energy is relative to double hcp Pr, Cu's fitted energy, hcp Ru and O₂'s fitted energy.", "The relaxed crystal is itself among the listed phases, one from the Materials Project, and the Materials Project or the COD lists a sample in its space group.", "The magnetic order is undecided, since the lowest states are too close to rank with confidence.", "Occupations of the d shells' natural orbitals, out of 1 for each spin, with U = 3 eV on Cu: Cu, majority 1.00 × 3, 0.99, 0.98 and minority 1.00 × 2, 0.99, 0.98, 0.47.", "The electrons with a U may settle in several states, and this is the lowest that a search found in this cell.", "The crystal comes out as a metal with its U, which suits insulators: a U favours moments, and an order of charges or orbitals that would open a gap can be missed."]}, "run_times": {"relaxation_and_ground_state": ["The learned potential PET-OMat, first guess at the structure, which DFT may not use (20 atoms): 10 s on 4 vCPUs (Intel Xeon).", "Our DFT code, r²SCAN+U single point, 8 runs (20 atoms): from 13 s (5×5×5 k-mesh, light settings) to 22 s (6×6×6 k-mesh, spin-polarised, light settings) on 4 vCPUs (AMD EPYC), summing to 2.2 min.", "Our DFT code, r²SCAN+U single point, 17 runs (spin-polarised): from 11 s (20 atoms, 5×5×5 k-mesh, light settings) to 95 s (40 atoms, 108 k-points, light settings) on 16 vCPUs (AMD EPYC), summing to 9.1 min.", "Our DFT code, r²SCAN+U search for the lowest filling of the orbitals, 2 runs (20 atoms, spin-polarised, light settings): 19 s (3×3×3 k-mesh) and 23 s (16 k-points) on 4 vCPUs (AMD EPYC).", "Our DFT code, r²SCAN+U relaxation, 5 runs (20 atoms, spin-polarised): from 18 s (6×6×6 k-mesh, 5 steps) to 59 s (500 k-points, 4 steps) on 16 vCPUs (AMD EPYC), summing to 2.7 min.", "Our DFT code, r²SCAN+U single point with band energies, 2 runs (20 atoms, 500 k-points, spin-polarised): 29 s (bands at 12 k-points) and 42 s (bands at 176 k-points) on 16 vCPUs (AMD EPYC).", "Together these used 3.7 vCPU-hours."]}}